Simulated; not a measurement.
{"formula": "C18H14BrN", "space_group": "P1", "property": "band gap", "method": {"name": "HSE06, without phonons or spin–orbit coupling, but for the values that name the coupling", "program": "dft", "known_error": ""}, "notes": ["Coordinates of k are in the reciprocal axes of the conventional cell."], "caution": "The crystal's structure or ground state is in some doubt; see the notes after the results.", "structure": {"cell": {"a": 6.891, "b": 9.01, "c": 12.026, "alpha": 79.04, "beta": 74.05, "gamma": 88.84}, "sites": [["C", "1a", 0, 0, 0], ["C", "1a", -0.0127, 0.8706, 0.9365], ["C", "1a", 0.0644, 0.0074, 0.4455], ["C", "1a", 0.0971, 0.4402, 0.8423], ["C", "1a", 0.1385, 0.2571, 0.2618], ["C", "1a", 0.1227, 0.2526, 0.6799], ["C", "1a", 0.2415, 0.0944, 0.4178], ["C", "1a", 0.1926, 0.065, 0.9887], ["C", "1a", 0.276, 0.2204, 0.3268], ["C", "1a", 0.283, 0.4216, 0.7645], ["C", "1a", 0.2937, 0.3267, 0.6849], ["C", "1a", 0.3675, 0.6845, 0.2986], ["C", "1a", 0.3822, 0.8266, 0.2273], ["C", "1a", 0.4663, 0.5552, 0.0064], ["C", "1a", 0.3909, 0.8754, 0.6675], ["C", "1a", 0.4302, 0.7835, 0.5833], ["C", "1a", 0.5359, 0.5978, 0.2995], ["C", "1a", 0.5222, 0.8831, 0.7354], ["C", "1a", 0.5701, 0.8815, 0.154], ["C", "1a", 0.6023, 0.6982, 0.5681], ["C", "1a", 0.6615, 0.4946, 0.995], ["C", "1a", 0.6785, 0.3337, 0.0598], ["C", "1a", 0.722, 0.3698, 0.9255], ["C", "1a", 0.6959, 0.7968, 0.7214], ["C", "1a", 0.7322, 0.7034, 0.6375], ["C", "1a", 0.7222, 0.6544, 0.2258], ["C", "1a", 0.742, 0.796, 0.1514], ["C", "1a", 0.8138, 0.2012, 0.2197], ["C", "1a", 0.8349, 0.307, 0.1217], ["C", "1a", 0.8275, 0.8728, 0.8776], ["C", "1a", 0.8439, 0.8025, 0.7868], ["C", "1a", 0.9232, 0.3636, 0.8419], ["C", "1a", 0.9252, 0.0441, 0.3809], ["C", "1a", 0.9389, 0.2713, 0.7589], ["C", "1a", 0.9612, 0.1684, 0.2869], ["C", "1a", 0.9443, 0.842, 0.0707], ["H", "1a", 0.0335, 0.9099, 0.5169], ["H", "1a", 0.0928, 0.5152, 0.9035], ["H", "1a", 0.067, 0.7834, 0.0985], ["H", "1a", 0.1681, 0.3565, 0.192], ["H", "1a", 0.131, 0.1826, 0.615], ["H", "1a", 0.1301, 0.8263, 0.8937], ["H", "1a", 0.3521, 0.0658, 0.4667], ["H", "1a", 0.2502, 0.8944, 0.2289], ["H", "1a", 0.4112, 0.2909, 0.307], ["H", "1a", 0.2576, 0.9434, 0.6794], ["H", "1a", 0.4165, 0.4815, 0.7662], ["H", "1a", 0.3283, 0.7784, 0.5295], ["H", "1a", 0.5363, 0.2712, 0.1024], ["H", "1a", 0.5227, 0.4886, 0.3577], ["H", "1a", 0.4914, 0.9585, 0.7981], ["H", "1a", 0.6001, 0.3259, 0.8988], ["H", "1a", 0.5782, 0.9922, 0.0985], ["H", "1a", 0.6344, 0.6269, 0.5026], ["H", "1a", 0.6765, 0.1302, 0.2528], ["H", "1a", 0.7785, 0.5751, 0.9918], ["H", "1a", 0.6916, 0.9326, 0.9109], ["H", "1a", 0.7878, 0.9748, 0.4025], ["H", "1a", 0.8051, 0.2127, 0.7557], ["H", "1a", 0.8655, 0.6353, 0.6268], ["H", "1a", 0.8546, 0.5871, 0.2258], ["H", "1a", 0.8807, 0.0803, 0.0022], ["H", "1a", 0.9724, 0.3772, 0.0852], ["H", "1a", 0.9806, 0.7411, 0.7579], ["N", "1a", 0.3042, 0.5987, 0.0174], ["N", "1a", 0.3517, 0.1143, 0.9783], ["Br", "1a", 0.1118, 0.6052, 0.3976], ["Br", "1a", 0.548, 0.2932, 0.5811]], "relaxed_in": "r²SCAN+rVV10", "starting_structure": "a measured one from the Crystallography Open Database"}, "values": {"band_gap_eV": 3.92, "gap_type": "indirect", "valence_top_at": "zone-boundary point k = (0.5, 0, 0.5)", "conduction_bottom_at": "zone-boundary point k = (0, 0.5, 0)", "least_direct_gap_eV": 3.95, "least_direct_gap_at": "zone-boundary point k = (0, 0.5, 0)", "band_gap_with_spin_orbit_eV": 3.92}, "ground_state": {"method": "r²SCAN+rVV10", "program": "dft", "energy_above_hull_meV_per_atom": 265, "band_gap_eV": 3.19, "magnetic_order": "none"}, "notes_on_the_results": {"notes": ["Spin–orbit coupling doesn't change the gap in r²SCAN on this structure, and so is taken not to change HSE06's.", "The remaining notes are on the crystal's structure and ground state.", "The crystal's relaxation moved far from the starting structure.", "Its volume ends 7% smaller and its cell's b ends 8% shorter than in the measured structure from which it began. The calculation leaves out thermal and zero-point expansion."]}, "run_times": {"this_property": ["HSE06 single point with band energies (68 atoms, 12 k-points, bands at 7 k-points): 81 s on 32 vCPUs (Intel Xeon).", "r²SCAN single point, 2 runs (68 atoms): 22 s (16 k-points) and 60 s (60 k-points) on 16 vCPUs (Intel Xeon).", "r²SCAN single point with band energies, 3 runs (68 atoms, 16 k-points): from 28 s (bands at 15 k-points) to 76 s (bands at 86 k-points) on 16 vCPUs (Intel Xeon), summing to 2.5 min.", "r²SCAN+SOC single point with band energies (68 atoms, 16 k-points, with a search for the band edges over many further k-points): 4.7 min on 16 vCPUs (Intel Xeon).", "Together these used 3.0 vCPU-hours.", "Of these, the runs added for a study of the band edges with spin–orbit coupling (methods run: r²SCAN, r²SCAN+SOC) used 2.3 vCPU-hours.", "A calculation may also rest on runs that weren't added for it."]}}